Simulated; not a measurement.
{"step": "CH3CH(CH3)NH* → CH3CH(CH3)N* + H*", "face": "θ-CuAl₂(001)", "about": "Part of a network of reactions for the thermal atomic layer deposition of CuAl2 on itself. The slab was cut from the crystal at rev-vdW-DF2's lattice (a = 6.044, c = 4.870 Å), and is 7.1 Å thick, with its lowest 55% of atoms held and Al outermost. In rev-vdW-DF2 it had the lowest surface energy of 29 endings of 9 low-index faces that aren't polar, each in its smallest cell, at chemical potentials midway between those of the film's equilibria with its two neighbouring solids. In rev-vdW-DF2's tests of this slab with Cl, CO and an adatom, a finer k-mesh than the energies' moved an energy of adsorption by up to 0.07 eV (5.8%), a wider cell (where the site was the same) by 0.02 eV (1.8%), and more held layers by 0.10 eV (8.0%), where the percentages are of those energies' mean size. The film is taken to be this form of the crystal, though it may grow in another, or be amorphous.", "method": "Plane-wave PAW DFT in our DFT code. rev-vdW-DF2 made the structures and vibrations, from starts that learned potentials proposed, and r²SCAN+rVV10, optB88-vdW and RPBE are single points on those structures. optB88-vdW is close kin to rev-vdW-DF2, so their agreement shows little, and RPBE has no dispersion, so it binds large fragments too weakly. A star marks what is adsorbed. Each fragment is alone in its cell on a clean face, where a film that grows is crowded and rough. Energies are electronic, with no zero-point energy unless they say so. The slab is Al64Cu24, with its lowest 48 atoms held, in a cell of 1.46 nm² by 25 Å, with a dipole correction. Its k-mesh is 3×3 for structures and 3×3 for energies, which are extrapolated from a Gaussian smearing of 0.2 eV. Each energy had a search for lower electronic states. rev-vdW-DF2's also tested for a magnet, and the other methods have spin only where it found one. Wavenumbers are with the slab held still, so by the reduced mass the stretch of a bond to one of its atoms is too low, by up to about half where that atom is much the lighter. Reactants and products are each at their lowest found, and apart, from runs that aren't among those timed here. Atoms count as bonded within 1.22 times the sum of their covalent radii plus 0.1 Å, and hollows of different stacking aren't told apart.", "search": "The learned potential PET-MAD began 18 scans and 40 guesses with the bonds half made, and refined the lowest, which it also tried at 24 other places. Another learned potential climbed from 32 copies of the lowest tops. DFT tried 3 of the lowest paths, and a lower one may exist. Moves between sites and conformers are taken to be faster than the step. One calculator jumped between all these structures, which is the likely cause of any warning on its trajectory's energy.", "known_errors": ["Against 15 barriers of small molecules on Ru, Rh, Ir and NiAl, derived from measurements (three are those of functionals that match molecular beams, one of them RPBE), the mean absolute error was 0.41 eV (46% of the mean size) in rev-vdW-DF2, 0.50 (55%) in r²SCAN+rVV10, 0.35 (39%) in optB88-vdW and 0.16 (18%) in RPBE. On average rev-vdW-DF2 put the 7 from the gas 0.56 eV (77%) too low, the 5 splittings on the surface 0.29 eV (31%) too low and the 3 recombinations 0.28 eV (22%) too high. In rev-vdW-DF2, 29 differences between them of over 0.2 eV (0.87 on average) were 58% off, and 86% had the right sign. So rev-vdW-DF2 missed our pass mark (0.2 eV and 25%, with differences under 50% off and 85% right in sign). RPBE met it. Trends between faces are barely tested. No measured case had a halogen, a precursor or a large ligand, or was on Mo or a silicide.", "A random 162 steps were searched again on PET-MAD alone, about three times as hard and from another seed. In rev-vdW-DF2 its top was over 0.1 eV lower (about 14% of a typical barrier) in 24, and that much higher in 11. Only 10 of the lower ones were converged saddles that lead to the products, and those were at most 0.5 eV lower.", "As a test of the program alone, VASP made r²SCAN+rVV10 single points on the same structures for 1099 steps of smaller fragments without spin. Its barriers differed from our DFT code's by a mean 0.004 eV (0.6% of their mean size), and by at most 0.03."], "outcome": "The top is a saddle that was converged on DFT's forces, with a negative curvature along its mode. DFT relaxations from its two sides gave the structures before and after it. Those could stop at 0.05 eV/Å, so either may be a shelf and no true minimum.", "top_above_the_reactants_eV": {"rev-vdW-DF2": 1.21, "r²SCAN+rVV10": 1.39, "optB88-vdW": 1.17, "RPBE": 1.3, "range": "0.22 eV, 17% of their mean size (0.22 eV without RPBE)"}, "reaction_energy_eV": {"rev-vdW-DF2": -0.17, "r²SCAN+rVV10": -0.01, "optB88-vdW": -0.3, "RPBE": -0.12, "range": "0.29 eV, 193% of their mean size (0.29 eV without RPBE)", "signs": "too near zero to tell"}, "rates": {"about": "By transition-state theory, at kT/h over the highest in free energy of the top and the two sides, with no tunnelling, diffusion or count of equivalent paths. Where two fragments meet, a constant is per site, and is to be multiplied by both coverages. The adsorbate's atoms vibrate harmonically on a rigid slab, with imaginary modes and those under 50 cm⁻¹ raised to that, which understates the entropy of what is loosely bound.", "°C": [200, 300, 400], "forward": {"rev-vdW-DF2_zero_point_change_to_the_top_eV": -0.21, "rev-vdW-DF2_prefactor_over_the_top_at_300_°C_per_s": "7.1e+12", "log10_rate_constant_per_s": {"rev-vdW-DF2": [2.2, 4.1, 5.5], "r²SCAN+rVV10": [0.2, 2.5, 4.1], "optB88-vdW": [2.5, 4.4, 5.7], "RPBE": [1.1, 3.2, 4.7], "range": [2.3, 1.9, 1.6], "range_without_RPBE": [2.3, 1.9, 1.6]}}, "backward": {"rev-vdW-DF2_zero_point_change_to_the_top_eV": -0.05, "rev-vdW-DF2_prefactor_over_the_top_at_300_°C_per_s": "5.7e+12", "log10_rate_constant_per_s": {"rev-vdW-DF2": [-1.4, 1.1, 2.8], "r²SCAN+rVV10": [-1.7, 0.9, 2.7], "optB88-vdW": [-2.4, 0.3, 2.1], "RPBE": [-1.9, 0.7, 2.5], "range": [1.0, 0.8, 0.7], "range_without_RPBE": [1.0, 0.8, 0.7]}}}, "in_rev-vdW-DF2": {"apart": {"CH3CH(CH3)NH*": "N to 2 Al", "CH3CH(CH3)N*": "N to 3 Al", "H*": "H to 1 Al"}, "along_the_path": {"before": {"eV_against_the_top_on_the_structures_mesh": -0.98, "parting_N11–H12_Å": 1.04, "bonded": "N to 2 Al"}, "top": {"eV_against_the_top_on_the_structures_mesh": 0.0, "parting_N11–H12_Å": 1.56, "bonded": "N to 2 Al; H to 1 Al"}, "after": {"eV_against_the_top_on_the_structures_mesh": -1.41, "parting_N11–H12_Å": 3.05, "bonded": "N to 3 Al; H to 1 Al"}}, "at_the_top": {"bonds_to_the_slab_Å": {"N11–Al(s)": [1.89, 1.9], "H12–Al(s)": [1.77]}, "own_bonds_Å": {"C1–C5": 1.53, "C5–C7": 1.53, "C5–N11": 1.48}, "bader_charge_e": -1.7, "bader_charges_e": {"C1": 0.01, "C5": 0.36, "C7": 0.01, "N11": -1.66}, "work_function_eV": {"clean": 4.06, "with_it": 3.82}, "largest_move_of_a_slab_atom_Å": 0.22, "wavenumbers_cm-1": "1209i 33 73 88 190 241 261 280 343 401 480 547 615 823 897 921 962 1092 1103 1132 1169 1306 1309 1342 1360 1420 1429 1439 1445 2860 2906 2918 2974 2984 2994 3007", "structure_Å": "C1 0.00 0.00 3.26; H2 -0.43 0.98 3.00; H3 1.02 -0.06 2.84; H4 0.08 -0.06 4.36; C5 -0.87 -1.13 2.72; H6 -1.88 -1.04 3.17; C7 -0.32 -2.50 3.11; H8 -0.29 -2.60 4.21; H9 0.71 -2.63 2.74; H10 -0.93 -3.32 2.70; N11 -1.04 -0.99 1.25; H12 -2.12 0.14 1.24; Al(s) -2.03 -2.08 0.06; Al(s) 0.04 -0.03 0.02; Al(s) -3.11 1.16 0.19"}}, "run_times": ["a search for a fragment's poses with the learned potential PET-MAD (100 atoms): 799 s on 16 vCPUs (Intel Xeon).", "a search for a step's saddles with the learned potential PET-MAD (100 atoms): 1,020 s on 16 vCPUs (AMD EPYC).", "rev-vdW-DF2 search for a saddle and its ends in our DFT code, with the learned potential PET-MAD choosing the steps (100 atoms): 5,432 s on 16 vCPUs (Intel Xeon).", "rev-vdW-DF2 relaxation of a slab in our DFT code (88 atoms): 45 s on 16 vCPUs (AMD EPYC).", "rev-vdW-DF2 single point on a slab in our DFT code, with a search for lower electronic states, 3 runs (88 to 100 atoms): 29 to 253 s each on 16 vCPUs (AMD EPYC).", "r²SCAN+rVV10 single point on a slab in our DFT code, with a search for lower electronic states, 2 runs (88 to 100 atoms): 112 to 316 s each on 16 vCPUs (AMD EPYC, Intel Xeon).", "optB88-vdW single point on a slab in our DFT code, with a search for lower electronic states, 2 runs (88 to 100 atoms): 32 to 54 s each on 16 vCPUs (AMD EPYC).", "RPBE single point on a slab in our DFT code, with a search for lower electronic states, 2 runs (88 to 100 atoms): 34 to 49 s each on 16 vCPUs (AMD EPYC).", "searches for saddles and their ends with a learned potential, and not DFT (100 atoms): 10 s on one shared H100.", "rev-vdW-DF2 force constants of an adsorbate by finite differences in our DFT code, 2 runs (100 atoms): 832 to 979 s each on 16 vCPUs (AMD EPYC)."]}